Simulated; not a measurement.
{"formula": "CaAgSn2", "space_group": "P4/mmm", "property": "Mössbauer parameters", "of": {"nucleus": "119Sn"}, "method": {"name": "r²SCAN", "program": "dft", "known_error": "In our tests its isomer shifts missed 27 measured ones by 0.12 mm/s on average, and its splittings were typically a quarter off, and too large for tin(II)."}, "notes": ["The parameters are for atoms at rest. Velocities are for the γ ray of 23.87 keV. The splitting has the sign of eQVzz, for the excited level's tabulated quadrupole moment Q of −132 mb (Stone, IAEA, INDC(NDS)-0833, 2021).", "The isomer shift is against CaSnO₃ or SnO₂, from the density at the nucleus by a straight line that is fitted to the measured shifts of 27 sites. How well it ranks similar crystals hasn't been tested.", "Spin–orbit coupling is left out, which can move the gradients at and beside Sn. In our tests it moved some heavy elements' by next to nothing, and Bi's in Bi₂Se₃ by over half.", "The remaining notes are on the crystal's structure and ground state.", "r²SCAN puts grey tin, the reference for Sn, about 0.1 eV per atom too far below white tin, the metal (against the real difference in Mehl et al., arXiv:2010.07168). So a metal's formation energy can be about 0.1 eV too high for each Sn atom, as our fit to measured intermetallics also finds, with a wide scatter. That changes its energy above the hull only where elemental Sn is a competing phase."], "caution": "The crystal's structure or ground state is in some doubt; see the notes after the results.", "structure": {"cell": {"a": 4.612, "c": 4.528}, "sites": [["Ca", "1a", 0, 0, 0], ["Ag", "1c", 0.5, 0.5, 0], ["Sn", "2e", 0, 0.5, 0.5]], "relaxed_in": "r²SCAN", "starting_structure": "a calculated one from the Alexandria database"}, "values": {"sites": {"Sn": {"isomer_shift_mm_per_s": 2.38, "quadrupole_splitting_mm_per_s": -1.29, "Vzz_1e21_V_per_m2": 15.1, "asymmetry": 0.47, "Vzz_axis": "at right angles to c"}}}, "ground_state": {"method": "r²SCAN", "program": "dft", "energy_above_hull_meV_per_atom": 114, "magnetic_order": "none"}, "notes_on_the_results": {"notes": ["By Löwdin's projections, Sn's valence shell holds 1.54 s and 2.82 p electrons, of which the p orbital along the axis of Vzz holds 0.80 electrons, and the two across it 1.01 each on average. These counts move charge from anions to cations, so they compare only between sites with like neighbours, and to about 0.03 electron. In our tests such counts followed large changes of a gradient, but not always those of about 10%. In a few test crystals an s electron was worth about +3.6 mm/s of shift, and a p electron −0.4.", "The remaining notes are on the crystal's structure and ground state.", "Another structure of this formula, one from Alexandria in space group I4/mmm, lies 37 meV per atom below the crystal."]}, "run_times": {"this_property": ["r²SCAN single point with electric field gradients (4 atoms, 10,368 k-points): 22 s on 16 vCPUs (Intel Xeon).", "r²SCAN single point with electric field gradients (4 atoms, 4,050 k-points): 44 s on 4 vCPUs (Intel Xeon).", "r²SCAN single point (4 atoms, 2,178 k-points): 37 s on 4 vCPUs (Intel Xeon).", "Together these used 11 vCPU-minutes."]}}